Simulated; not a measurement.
{"material": "amorphous SiO₂/largely crystalline HfO₂ with an oxide layer of 75% Ge and 25% Ca", "family": "dipole layers between amorphous silica and largely crystalline hafnia", "design": {"dopant": "Ge", "codopant": "Ca", "share": 25}, "added_cations_1e14_per_cm2": {"Ca": 1.81, "Ge": 5.44}, "method": "Learned potentials made this structure. NEP89 quenched the two films, and PET-MAD relaxed them, and then, with every mass set to 25 u, melted the middle of the stack at 5000 K, held it at 3200 K for 4.5 ps, cooled it to 1400 K in 9 ps and then to 100 K, and relaxed it. r²SCAN at 500 eV (PAW, Γ point, dipole correction) then relaxed it for up to 12 steps, towards 0.12 eV/Å. Atoms tagged 0 stayed where the potentials put them, and those tagged 2 moved as one body. The undoped stacks' and crystalline oxides' values were calculated beforehand in the DFT code, with the same PAW files. A threshold shift is the vacuum step of a blank, which is the same stack with a layer of HfO₂, less this stack's.", "check_against_measurements": "This method missed its check: for six elements, differences between mean shifts were 0.32 V off, where 0.25 was allowed and predicting no change gives 0.44. That supports a large change's direction, and not its size. The other quantities are unchecked. No measured shift was compared for Ca. No measured shift was compared for Ge.", "limits": "There is no silicon channel, gate metal or fixed charge, and the layer was put at the interface by hand. The potentials have no explicit long-range electrostatics. PET-MAD's energies favour large dipoles more than r²SCAN's do, so it probably exaggerates differences between layers. The slab's free faces can set its gap. The melt's height is fixed by an assumed volume for each oxide, which the added thickness mostly repeats.", "note": "This is one small glass. Its step scatters from glass to glass by 0.6 to 1.2 V, depending on the layer, so only the mean of many is a prediction. A state's shares are as the DFT code divides it among the atoms, and another division would give other shares.", "zero_of_the_shifts": "The blank only adds HfO₂ to HfO₂, which should shift nothing, yet its vacuum step lies 0.26 ± 0.05 V from that of the stack with no layer, for an unknown cause. So the zero of these shifts is unsure by about that much, and those from the blank were mostly more negative than the measured ones. This layer's mean shift is negative from the blank and positive from the stack with no layer, so the calculation doesn't show which way it moves a threshold.", "threshold_shift_of_all_cells_V": {"mean": -0.26, "standard_error": 0.087, "cells": 128, "mean_from_the_stack_with_no_layer": 0.005}, "r2SCAN": {"vacuum_step_hafnia_less_silica_eV": -1.757, "slab_gap_eV": 3.117, "highest_filled_state_shares": {"O": 0.94, "Si": 0.0, "Hf": 0.03, "Ge": 0.02, "Ca": 0.01}, "lowest_empty_state_shares": {"O": 0.52, "Si": 0.0, "Hf": 0.22, "Ge": 0.25, "Ca": 0.01}, "threshold_shift_V": -0.242, "largest_force_left_eV_per_angstrom": 0.106, "dopants": {"Ca": {"effective_coordination_number": 4.32, "oxygen_bond_angstrom": 2.299, "share_of_its_oxygens_on_Si": 0.33, "share_of_its_oxygens_on_Hf": 0.78}, "Ge": {"effective_coordination_number": 4.1, "oxygen_bond_angstrom": 1.766, "share_of_its_oxygens_on_Si": 0.26, "share_of_its_oxygens_on_Hf": 0.65}}, "Si_O_Si_bridges": 44, "oxygens_on_one_Si": 8, "O_O_bonds": 0}, "HSE06_on_that_structure": {"vacuum_step_hafnia_less_silica_eV": -1.911, "slab_gap_eV": 4.237}, "structure_from_the_learned_potentials": {"cell_angstrom": [10.5, 10.5, 29.0], "elements": "O O O O Si O O Si O O O Si O O Si O O Si O O O O O O O O O O Si O Si O Si O O Si O Si O O O O Si O Si O O Si O O Si Si Si O O Si O O O O O Si Si O Si Si O Si Si Si O O O O O O O O O O O Hf Hf O Hf Hf O O O O O O O O O O O O O Hf O Hf O Hf O O O Hf O O O O Hf O O O O O Hf O Hf O Hf Hf Hf Hf Hf Hf Hf Hf O O O Hf Hf O O Hf O O O Hf O Hf O O O O O O O Ge Ge Ca O O Ca Ge Ge Ge O O O O Ge O", "tags": "1011110101001111001100110100100110001000100101010101011100000001010010011121111122212121112221212222221212111222111122121121111121221222222211121111111111111111111111", "positions_angstrom": [[1.168, 2.099, 9.683], [8.316, 8.392, 5.443], [5.182, 3.506, 11.757], [2.228, 0.894, 11.77], [1.659, 2.31, 11.21], [9.664, 5.145, 12.276], [6.318, 6.711, 5.264], [4.209, 3.574, 10.463], [1.421, 1.264, 5.518], [6.416, 0.545, 10.293], [6.534, 1.057, 5.943], [5.37, 5.598, 5.956], [4.029, 10.007, 10.089], [4.264, 4.93, 9.535], [7.434, 10.055, 11.076], [0.367, 2.805, 12.05], [9.181, 1.003, 5.585], [1.27, 0.757, 8.815], [6.741, 9.138, 12.21], [8.224, 3.112, 12.262], [0.269, 9.429, 5.719], [5.67, 9.144, 5.751], [7.377, 6.346, 11.932], [3.278, 7.499, 9.001], [2.613, 5.385, 7.559], [3.886, 2.25, 13.82], [7.86, 4.992, 8.121], [8.038, 2.604, 7.301], [5.279, 2.911, 13.296], [3.978, 0.631, 5.719], [2.709, 4.539, 6.175], [9.22, 6.291, 9.992], [3.8, 8.403, 10.257], [3.137, 3.019, 6.472], [5.168, 0.045, 8.017], [8.206, 8.943, 8.343], [1.139, 10.02, 9.888], [0.126, 0.5, 6.102], [1.202, 4.577, 5.583], [2.591, 0.856, 7.888], [2.729, 3.497, 11.128], [9.595, 8.329, 7.765], [6.825, 8.054, 6.026], [9.541, 7.714, 12.426], [2.78, 1.459, 6.388], [4.495, 2.187, 9.595], [8.992, 4.563, 5.781], [8.969, 6.461, 11.596], [10.44, 6.802, 5.791], [6.399, 1.698, 13.31], [10.389, 5.257, 6.264], [1.714, 9.87, 11.448], [3.793, 6.082, 8.4], [8.422, 0.508, 11.936], [9.419, 3.722, 9.995], [7.99, 1.664, 13.002], [3.939, 5.173, 5.287], [8.042, 10.459, 7.778], [7.034, 8.044, 7.655], [0.086, 0.824, 7.714], [4.993, 6.322, 7.357], [9.786, 8.22, 6.149], [7.77, 4.099, 6.771], [8.143, 9.077, 9.959], [9.235, 4.966, 8.99], [5.017, 0.647, 9.497], [6.305, 4.276, 6.113], [5.329, 0.082, 6.394], [9.584, 3.663, 11.607], [7.97, 1.132, 6.666], [10.423, 5.112, 7.898], [2.65, 8.523, 11.4], [3.032, 3.098, 16.529], [4.334, 5.223, 18.18], [5.733, 7.117, 23.681], [4.274, 8.783, 18.27], [7.069, 3.95, 19.089], [9.807, 3.648, 20.16], [4.661, 0.142, 20.012], [4.073, 7.199, 16.17], [8.496, 1.866, 21.919], [1.776, 8.863, 23.308], [4.362, 0.114, 22.208], [4.89, 1.82, 18.097], [9.609, 3.616, 22.208], [5.777, 5.434, 19.658], [5.774, 5.36, 21.725], [9.325, 5.246, 18.151], [7.874, 1.816, 18.444], [4.533, 7.089, 20.113], [8.175, 7.112, 23.734], [2.923, 0.114, 23.732], [3.247, 5.364, 21.92], [1.677, 9.419, 17.728], [0.482, 7.116, 23.68], [3.172, 5.029, 14.705], [5.733, 3.613, 23.683], [0.525, 8.862, 21.723], [2.924, 3.613, 23.736], [1.775, 5.363, 23.308], [8.174, 0.113, 23.732], [7.028, 8.862, 23.309], [9.762, 8.656, 17.943], [1.776, 1.861, 23.308], [4.71, 3.495, 20.12], [0.524, 5.364, 21.721], [6.92, 6.985, 19.248], [10.159, 2.383, 15.724], [9.812, 7.157, 20.121], [3.246, 1.865, 21.919], [8.498, 8.863, 21.919], [8.495, 5.365, 21.918], [0.544, 8.62, 19.59], [8.343, 3.416, 16.311], [5.161, 7.618, 10.607], [1.774, 3.935, 19.39], [8.174, 3.615, 23.735], [5.774, 1.856, 21.726], [8.457, 10.415, 18.421], [0.523, 1.855, 21.724], [4.985, 5.985, 14.918], [5.802, 4.128, 14.21], [7.026, 1.862, 23.31], [5.889, 8.79, 19.546], [3.303, 6.962, 17.898], [0.315, 5.403, 19.471], [3.457, 3.338, 18.401], [0.591, 2.126, 19.569], [4.361, 3.615, 22.212], [6.146, 1.813, 19.65], [2.924, 7.113, 23.733], [5.774, 8.861, 21.725], [1.732, 7.054, 19.365], [9.612, 0.114, 22.206], [7.026, 5.363, 23.31], [3.246, 8.864, 21.918], [0.483, 3.616, 23.677], [4.361, 7.116, 22.209], [5.734, 0.115, 23.681], [0.482, 0.114, 23.68], [10.142, 0.142, 19.842], [3.613, 0.139, 17.995], [8.953, 1.734, 14.273], [9.612, 7.114, 22.206], [0.307, 4.244, 15.196], [9.766, 0.445, 16.762], [7.042, 9.206, 17.832], [5.036, 7.113, 13.332], [2.333, 1.465, 18.861], [6.876, 6.174, 15.628], [7.192, 10.479, 20.016], [8.534, 3.58, 18.047], [3.033, 1.84, 15.293], [7.999, 4.645, 14.492], [0.825, 9.552, 12.767], [3.687, 0.403, 16.065], [8.02, 7.099, 17.286], [1.607, 5.45, 15.281], [0.304, 8.113, 13.6], [0.25, 9.509, 16.643], [1.339, 1.468, 15.121], [10.244, 2.696, 17.856], [1.65, 6.066, 16.968], [10.26, 8.688, 15.196], [6.089, 7.531, 12.078], [1.179, 6.71, 14.047]]}, "structure_after_r2SCAN": {"cell_angstrom": [10.5, 10.5, 29.0], "elements": "O O O O Si O O Si O O O Si O O Si O O Si O O O O O O O O O O Si O Si O Si O O Si O Si O O O O Si O Si O O Si O O Si Si Si O O Si O O O O O Si Si O Si Si O Si Si Si O O O O O O O O O O O Hf Hf O Hf Hf O O O O O O O O O O O O O Hf O Hf O Hf O O O Hf O O O O Hf O O O O O Hf O Hf O Hf Hf Hf Hf Hf Hf Hf Hf O O O Hf Hf O O Hf O O O Hf O Hf O O O O O O O Ge Ge Ca O O Ca Ge Ge Ge O O O O Ge O", "tags": "1011110101001111001100110100100110001000100101010101011100000001010010011121111122212121112221212222221212111222111122121121111121221222222211121111111111111111111111", "positions_angstrom": [[1.165, 2.097, 9.683], [8.316, 8.392, 5.443], [5.219, 3.517, 11.681], [2.241, 0.905, 11.754], [1.668, 2.321, 11.203], [9.631, 5.155, 12.255], [6.318, 6.711, 5.264], [4.21, 3.578, 10.424], [1.421, 1.264, 5.518], [6.363, 0.52, 10.309], [6.534, 1.057, 5.943], [5.37, 5.598, 5.956], [3.961, 10.032, 10.045], [4.273, 4.942, 9.524], [7.411, 10.046, 11.061], [0.381, 2.827, 12.05], [9.181, 1.003, 5.585], [1.27, 0.757, 8.815], [6.76, 9.129, 12.224], [8.226, 3.111, 12.231], [0.269, 9.429, 5.719], [5.67, 9.144, 5.751], [7.352, 6.343, 11.884], [3.255, 7.492, 8.997], [2.613, 5.385, 7.559], [3.868, 2.284, 13.687], [7.86, 4.992, 8.121], [8.038, 2.604, 7.301], [5.285, 2.922, 13.213], [3.978, 0.631, 5.719], [2.709, 4.539, 6.175], [9.216, 6.3, 9.966], [3.789, 8.422, 10.225], [3.137, 3.019, 6.472], [5.168, 0.045, 8.017], [8.206, 8.943, 8.343], [1.135, 10.017, 9.876], [0.126, 0.5, 6.102], [1.202, 4.577, 5.583], [2.591, 0.856, 7.888], [2.74, 3.505, 11.108], [9.595, 8.329, 7.765], [6.825, 8.054, 6.026], [9.498, 7.725, 12.376], [2.78, 1.459, 6.388], [4.48, 2.196, 9.554], [8.992, 4.563, 5.781], [8.943, 6.464, 11.556], [10.44, 6.802, 5.791], [6.379, 1.69, 13.234], [10.389, 5.257, 6.264], [1.731, 9.884, 11.421], [3.793, 6.082, 8.4], [8.423, 0.517, 11.862], [9.436, 3.724, 9.987], [7.968, 1.652, 12.938], [3.939, 5.173, 5.287], [8.042, 10.459, 7.778], [7.034, 8.044, 7.655], [0.086, 0.824, 7.714], [4.993, 6.322, 7.357], [9.786, 8.22, 6.149], [7.77, 4.099, 6.771], [8.123, 9.065, 9.957], [9.235, 4.966, 8.99], [4.985, 0.652, 9.484], [6.305, 4.276, 6.113], [5.329, 0.082, 6.394], [9.593, 3.666, 11.594], [7.97, 1.132, 6.666], [10.423, 5.112, 7.898], [2.668, 8.535, 11.398], [2.931, 3.114, 16.375], [4.3, 5.266, 17.987], [5.693, 7.187, 23.498], [4.213, 8.855, 18.112], [7.023, 4.02, 18.898], [9.754, 3.716, 19.977], [4.61, 0.215, 19.833], [4.067, 7.259, 16.025], [8.456, 1.935, 21.735], [1.736, 8.932, 23.124], [4.322, 0.184, 22.025], [4.835, 1.891, 17.92], [9.57, 3.686, 22.024], [5.731, 5.496, 19.474], [5.734, 5.43, 21.542], [9.289, 5.309, 17.969], [7.816, 1.888, 18.25], [4.48, 7.14, 19.922], [8.135, 7.182, 23.55], [2.883, 0.183, 23.548], [3.207, 5.434, 21.736], [1.627, 9.477, 17.57], [0.442, 7.185, 23.496], [3.168, 5.034, 14.578], [5.693, 3.683, 23.499], [0.485, 8.932, 21.539], [2.884, 3.683, 23.552], [1.735, 5.433, 23.124], [8.134, 0.183, 23.548], [6.988, 8.932, 23.125], [9.698, 8.721, 17.8], [1.736, 1.931, 23.124], [4.665, 3.565, 19.94], [0.484, 5.434, 21.538], [6.861, 7.05, 19.06], [10.141, 2.426, 15.572], [9.765, 7.22, 19.942], [3.206, 1.934, 21.735], [8.458, 8.932, 21.735], [8.455, 5.434, 21.734], [0.497, 8.678, 19.424], [8.319, 3.492, 16.125], [5.199, 7.698, 10.52], [1.722, 3.994, 19.224], [8.134, 3.685, 23.552], [5.734, 1.925, 21.542], [8.402, 10.49, 18.258], [0.483, 1.924, 21.54], [4.965, 5.996, 14.813], [5.794, 4.134, 14.134], [6.986, 1.931, 23.126], [5.84, 8.862, 19.359], [3.272, 7.016, 17.734], [0.274, 5.472, 19.292], [3.397, 3.404, 18.227], [0.54, 2.186, 19.402], [4.321, 3.684, 22.028], [6.095, 1.895, 19.46], [2.884, 7.183, 23.549], [5.734, 8.931, 21.542], [1.681, 7.121, 19.189], [9.572, 0.184, 22.023], [6.986, 5.433, 23.126], [3.206, 8.933, 21.735], [0.443, 3.685, 23.494], [4.322, 7.185, 22.025], [5.694, 0.184, 23.498], [0.442, 0.184, 23.496], [10.076, 0.208, 19.685], [3.555, 0.207, 17.832], [8.918, 1.674, 14.208], [9.572, 7.184, 22.023], [0.298, 4.281, 15.03], [9.748, 0.499, 16.613], [6.986, 9.278, 17.662], [4.971, 7.083, 13.202], [2.279, 1.523, 18.71], [6.861, 6.232, 15.47], [7.138, 10.555, 19.843], [8.498, 3.649, 17.858], [2.974, 1.872, 15.125], [7.984, 4.728, 14.324], [0.798, 9.572, 12.706], [3.625, 0.446, 15.904], [7.982, 7.183, 17.108], [1.6, 5.474, 15.124], [0.291, 8.118, 13.504], [0.195, 9.545, 16.504], [1.293, 1.499, 14.92], [10.202, 2.754, 17.688], [1.639, 6.104, 16.804], [10.22, 8.638, 15.107], [6.078, 7.546, 12.015], [1.219, 6.735, 13.882]]}, "run_times": ["melt and quench of 2 cells with the learned potential PET-MAD, 64 runs (166 atoms): 2,285 to 4,811 s each on 4 vCPUs (AMD EPYC, Intel Xeon).", "r²SCAN relaxation, 128 runs (166 atoms): 95 to 694 s each on 16 vCPUs (AMD EPYC, Intel Xeon).", "HSE06 single point, 4 runs (166 atoms): 393 to 558 s each on 16 vCPUs (AMD EPYC)."]}